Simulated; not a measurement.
{"formula": "CaTiIr", "space_group": "P4/nmm", "property": "Bader charges", "method": {"name": "r²SCAN, with Bader's analysis of the density", "program": "our DFT code", "known_error": "In our tests on over 100 crystals, our DFT code's and VASP's mean charges of an element differed by 0.01 e in the median, and by about 0.3 e at most, in perchlorates, where our DFT code's match a calculation with all the electrons."}, "notes": ["A Bader charge is not an oxidation state: in a salt it's usually smaller, and in an alloy it also counts how the atoms share the space.", "Our own script averages the atoms' charges, and gives any maximum of the density on a bond between two like atoms of a non-metal or metalloid to those atoms.", "Electrons between the atoms, as in an electride, count as an atom's unless the density has a maximum there.", "The values leave out spin–orbit coupling."], "caution": "The crystal's structure or ground state is in some doubt; see the notes after the results.", "structure": {"origin_choice": 2, "cell": {"a": 4.28, "c": 7.248}, "sites": [["Ca", "2c", 0.25, 0.25, 0.3547], ["Ti", "2a", 0.75, 0.25, 0], ["Ir", "2c", 0.25, 0.25, 0.8161]], "relaxed_in": "r²SCAN", "starting_structure": "a calculated one from the Alexandria database"}, "values": {"mean_charges_e": {"Ca": 1.34, "Ti": 1.34, "Ir": -2.68}, "mean_basin_volumes_Å3": {"Ca": 15.8, "Ti": 11.0, "Ir": 39.6}}, "ground_state": {"method": "r²SCAN", "program": "our DFT code", "energy_above_hull_meV_per_atom": 24, "magnetic_order": "ferromagnetic", "kind_of_order_is_decided_in_this_method": false}, "notes_on_the_results": {"notes": ["The remaining notes are on the crystal's structure and ground state.", "The magnetic order is undecided, since the lowest states are too close to rank with confidence. DFT often gives a metal weak moments that the real one lacks, so this one's may not be real."]}, "run_times": {"this_property": ["Our DFT code, r²SCAN single point with Bader charges (6 atoms, 640 k-points, spin-polarised): 81 s on 4 vCPUs (AMD EPYC)."]}}